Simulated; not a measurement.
{"formula": "Sn5O6", "space_group": "P2_1/c", "property": "relaxed structure and formation energy", "method": {"name": "r²SCAN+rVV10", "program": "dft", "known_error": "On layered crystals in our tests, it missed measured formation enthalpies by 0.08 eV per atom and volumes by 1.9% on average. Its competing phases and elements may have used any of our builds. Put on one zero, their energies agreed within 0.13 meV per atom in nine of ten, but about one magnetic run in fifty ended in another state."}, "notes": ["A learned potential took the relaxation's first steps, and DFT finished it. No distortion of lower symmetry was looked for, except any that an order of spins or orbitals brings, so the crystal may be unstable against one.", "The values with spin–orbit coupling rest on a further run, with no atom moved. All the others leave it out.", "The hull is built from a list of measured and predicted phases of these elements, in the same method. Most of those were relaxed by a learned potential and then loosely by DFT, which in a few left the potential's cell as it was.", "A label such as Sn1 counts that element's sites, in the structure's order.", "The formation energy is relative to grey Sn and O₂ molecules.", "Our list of phases has no other structure of this formula, so none was compared.", "The relaxed crystal is itself among the listed phases, one from the Materials Project.", "The gap in r²SCAN+rVV10 is typically 20 to 30% too narrow, by our tests."], "values": {"formation_energy_eV_per_atom": -1.56, "energy_above_hull_meV_per_atom": 38, "cohesive_energy_eV_per_atom": 4.69, "band_gap_eV": 1.74, "gap_is_direct": false, "least_direct_gap_eV": 1.85, "density_g_per_cm3": 6.05, "volume_Å3_per_atom": 17.2, "magnetic_order": "none", "formation_energy_with_spin_orbit_eV_per_atom": -1.55, "band_gap_with_spin_orbit_eV": 1.74, "least_direct_gap_with_spin_orbit_eV": 1.84, "dimensions_of_bonding": 2, "is_polar": false, "nearest_neighbours_Å": {"Sn–O": 2.06}, "neighbours": {"Sn1": "6 O (2 at 2.06 and 4 at 2.07 Å) [SnO₆ octahedron, angles 78 to 102°]", "Sn2": "3 O (1 at 2.07 and 2 at 2.11 Å) [SnO₃ trigonal pyramid]", "Sn3": "3 O (1 at 2.06, 1 at 2.10 and 1 at 2.13 Å) [SnO₃ trigonal pyramid]", "O1": "3 Sn (1 at 2.06, 1 at 2.07 and 1 at 2.11 Å)", "O2": "3 Sn (2 at 2.07 and 1 at 2.11 Å)", "O3": "3 Sn (1 at 2.06, 1 at 2.10 and 1 at 2.13 Å)"}, "shortest_distances_of_other_pairs_Å": {"Sn–Sn": 3.26}, "lowest_mixture_of_other_formulas": [{"formula": "SnO2", "space_group": "P4_2/mnm", "share_of_atoms": 0.818, "formation_energy_eV_per_atom": -1.953, "structure_is_from": "the Materials Project"}, {"formula": "Sn", "share_of_atoms": 0.182}], "energy_above_that_mixture_meV_per_atom": 38}, "structure": {"cell": {"a": 13.536, "b": 4.845, "c": 5.771, "beta": 91.93}, "sites": [["Sn", "2a", 0, 0, 0], ["Sn", "4e", 0.1954, 0.0015, 0.345], ["Sn", "4e", 0.4009, -0.0014, 0.8217], ["O", "4e", 0.0578, 0.1981, 0.2908], ["O", "4e", 0.1386, 0.6808, 0.5363], ["O", "4e", 0.4573, 0.1853, 0.1266]], "relaxed_in": "r²SCAN+rVV10", "before_relaxation": {"source": "a calculated one from the Materials Project", "space_group": "P2_1/c", "cell": {"a": 13.846, "b": 4.894, "c": 5.799, "beta": 91.76}, "sites": [["Sn", "2a", 0, 0, 0], ["Sn", "4e", 0.191, 0.0001, 0.345], ["Sn", "4e", 0.403, 0.0011, 0.8229], ["O", "4e", 0.0565, 0.1979, 0.2905], ["O", "4e", 0.1357, 0.6792, 0.5355], ["O", "4e", 0.4584, 0.1836, 0.1284]]}}, "notes_on_the_results": {"notes": ["Through its 6 O, Sn1 shares edges with 2 Sn, and corners with 8 Sn (Sn–O–Sn 126 to 132°). Through their 3 O, Sn2 and Sn3 each share an edge with 1 Sn, and corners with 4 Sn (Sn–O–Sn 126 to 130°).", "The strongest bonds, judged by their lengths, form layers, and the shortest contact between those is Sn–Sn at 3.69 Å.", "No moments survive from a start with parallel spins.", "The band gap is indirect, from a point near k = (0, 0.19, 0) to a point near k = (0.5, 0.11, 0). At their nearest, the two edges' k-points lie 0.25 Å⁻¹ apart. The least direct gap lies at a point near k = (0, 0.17, 0). Here k is in the reciprocal axes of the conventional cell."]}, "run_times": {"relaxation_and_ground_state": ["The learned potential PET-MAD, first guess at the structure, which DFT may not use (22 atoms): 14 s on 4 vCPUs (Intel Xeon).", "r²SCAN+rVV10 single point (22 atoms, 24 k-points, spin-polarised): 9 s on 16 vCPUs (AMD EPYC).", "r²SCAN+rVV10 single point (22 atoms, 18 k-points): 9 s on 4 vCPUs (AMD EPYC).", "r²SCAN+rVV10 relaxation, 2 runs (22 atoms): 9 s (100 k-points, 2 steps) and 13 s (24 k-points, 9 steps) on 16 vCPUs (AMD EPYC).", "r²SCAN+rVV10 single point with band energies, 3 runs (22 atoms, 24 k-points): from 8 s (bands at 15 k-points) to 15 s (bands at 72 k-points) on 16 vCPUs (AMD EPYC), summing to 37 s.", "r²SCAN+rVV10+SOC single point with band energies (22 atoms, 18 k-points, bands at 16 k-points): 18 s on 16 vCPUs (AMD EPYC).", "Together these used 24 vCPU-minutes."]}}